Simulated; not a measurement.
{"formula": "C8H6O3W", "space_group": "P2_1/c", "property": "orbital make-up of the electronic states", "method": {"name": "r²SCAN+rVV10, with Löwdin's projections of the states", "program": "our DFT code", "known_error": "In our tests on 61 crystals, our DFT code and VASP agreed within 0.05 eV on a centre and 1 point on a share nine times in ten, but another choice of orbitals often changes a share by 10 to 60% of itself, and typically moves a centre by 0.1 eV, or by 0.3 for an early metal's d and 0.7 for a metal's p."}, "notes": ["Our DFT code projects the states on free atoms' orbitals, made orthogonal by Löwdin's method, and our own script averages over energy, so counts and shares are approximate.", "A shell's centre is the mean energy of the middle 80% of its filled states, over all its element's atoms, and its marks are the means around their 10% and 90% points. Its count includes its share of the bonds, so a formally empty shell has one too.", "What a shell has below the lowest energy that is counted, as in the 2s bands of N, O and F, is left out, so its count can be short.", "Energies are from the valence-band top, and states are counted down to −12 eV. A shell may have gaps between its marks, so its centre is a mean and needn't be a level. Weight in a distant band can pull a mark far out, and the centre too.", "The shares of the highest filled and the lowest empty state are means over any states that are degenerate with them. Those within 0.3 eV can differ, since a flatter band nearby can outweigh that state.", "The rest of the states lies in shells that aren't named, such as most elements' outer s, or in no orbital, as between the atoms. Most metals' empty p shells aren't projected on, so their neighbours' counts and shares take in part of that weight.", "These states are calculated without spin–orbit coupling, which would split W 5d.", "The remaining notes are on the crystal's structure and ground state.", "In a crystal of molecules, the gap in r²SCAN+rVV10 was typically 35 to 45% narrower than by G₀W₀ in our tests."], "values": {"filled_shells": {"W 5d": {"electrons_per_atom": 4.8, "centre_eV": -2.33, "lower_mark_eV": -6.9, "upper_mark_eV": -0.1}, "H 1s": {"electrons_per_atom": 0.7, "centre_eV": -5.82, "lower_mark_eV": -9.0, "upper_mark_eV": -2.4}, "C 2p": {"electrons_per_atom": 2.6, "centre_eV": -5.07, "lower_mark_eV": -8.8, "upper_mark_eV": -1.5}, "O 2p": {"electrons_per_atom": 4.4, "centre_eV": -5.88, "lower_mark_eV": -8.7, "upper_mark_eV": -2.6}}, "shares_within_0.3_eV_of_the_valence_band_top_percent": {"W 5d": 53, "O 2p": 25, "C 2p": 19, "the rest": 2}, "shares_within_0.3_eV_of_the_conduction_band_bottom_percent": {"C 2p": 57, "O 2p": 22, "W 5d": 7, "H 1s": 7, "the rest": 7}, "shares_of_the_highest_filled_state_percent": {"W 5d": 52, "O 2p": 27, "C 2p": 19, "the rest": 2}, "shares_of_the_lowest_empty_state_percent": {"C 2p": 65, "O 2p": 27, "W 5d": 3, "the rest": 5}}, "structure": {"cell": {"a": 6.703, "b": 10.831, "c": 11.747, "beta": 108.69}, "sites": [["W", "4e", 0.0402, 0.2418, 0.2009], ["H", "4e", 0.0178, 0.6586, 0.6991], ["H", "4e", 0.2412, 0.1768, 0.0095], ["H", "4e", 0.2854, 0.0868, 0.5842], ["H", "4e", 0.3375, 0.0306, 0.2053], ["H", "4e", 0.4081, 0.0872, 0.8261], ["H", "4e", 0.445, 0.1763, 0.4008], ["C", "4e", 0.0679, 0.6552, 0.1844], ["C", "4e", 0.1736, 0.6321, 0.874], ["C", "4e", 0.1715, 0.6346, 0.4107], ["C", "4e", 0.2891, 0.2079, 0.1017], ["C", "4e", 0.3136, 0.1675, 0.641], ["C", "4e", 0.3401, 0.1302, 0.2053], ["C", "4e", 0.3787, 0.1675, 0.7686], ["C", "4e", 0.3953, 0.2076, 0.3087], ["O", "4e", 0.1249, 0.6043, 0.1141], ["O", "4e", 0.2951, 0.5554, 0.915], ["O", "4e", 0.2938, 0.5702, 0.4758]], "relaxed_in": "r²SCAN+rVV10", "starting_structure": "a measured one from the Crystallography Open Database"}, "ground_state": {"method": "r²SCAN+rVV10", "program": "our DFT code", "energy_above_hull_meV_per_atom": 374, "magnetic_order": "none"}, "notes_on_the_results": {"notes": ["The remaining notes are on the crystal's structure and ground state.", "Its volume ends 5% smaller than in the measured structure from which it began. The calculation leaves out thermal and zero-point expansion."]}, "run_times": {"this_property": ["Our DFT code, r²SCAN+rVV10 single point with density of states (72 atoms, 36 k-points, 225-point k-mesh for the density of states): 89 s on 16 vCPUs (AMD EPYC)."]}}